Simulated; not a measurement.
{"material": "Fm-3m Rh(100) on P-3m1 Ni₂In₃(10-10)", "family": "joints between two conductors", "design": {"substrate": "Ni2In3", "film": "Rh", "fit": 1}, "method": "One abrupt interface between two stoichiometric slabs in vacuum, at 0 K, with the film strained to the substrate. Indices are on the axes of each space group's standard setting. Each crystal was relaxed beforehand in r²SCAN+rVV10 in VASP. The learned potential PET-MAD ranked its faces and endings, and with D3 chose the arrangement, and but for magnetic metals and some other magnets set the film's thinning and inner displacements and each slab's far face, which DFT holds as they are. r²SCAN+rVV10 in our DFT code (PAW, 480 eV, dipole correction) relaxed up to 6 Å on each side of the interface, and the same atoms of each slab alone, for up to three pairs of endings. The values are those of the pair with the highest work of separation less the cost of its two cuts, which is the potential's less what the bare slabs gain in DFT.", "check_against_measurements": {"summary": "The works were compared with published values for 30 pairs. The 6 pairs of solid elements, whose values rest on estimated surface energies, were 0.27 J/m² off (root mean square), but the 24 of a metal on a carbide, nitride or boride, mostly measured as liquid drops and then raised by 28% (the median by which the solid metals' calculated surface energies exceed their liquids' measured surface tensions), were 1.3 J/m² too high on average, and their differences hardly beat predicting none (1.15 against 1.26 J/m²). The work functions of 41 faces, nearly all of elements, were 0.31 eV off, and 0.11 eV too low on average. Works between other compounds, and the distance, are unchecked. About a fifth of the library was added after this comparison: most of its magnets, ordered alloys and semimetals, every crystal of over 24 atoms, and those with Pr, Nd or a noble gas.", "properties": {"work of separation": {"bar": "missed, with an error in a change of 1.18 J/m², against a bar of 0.45 and 1.44 for predicting no change", "least_change_taken_as_resolved": "1.45 J/m²"}, "contact potential": {"bar": "missed, with an error in a change of 0.41 eV, against a bar of 0.30 and 0.82 for predicting no change", "least_change_taken_as_resolved": "0.45 eV"}}}, "warnings": ["Nothing tests whether the two crystals would react, or whether this interface could be grown. Other faces, endings or oxygen contents can give very different values."], "substrate": {"formula": "Ni2In3", "space_group": "P-3m1", "lattice_lengths_A": [4.377, 4.377, 5.264], "face": "(10-10)", "cells_in_the_ending": 1, "outer_planes_before_relaxing": "NiIn, NiIn at 1.3 Å, In at 2.5 Å", "bare_work_function_eV": 4.31}, "film": {"formula": "Rh", "space_group": "Fm-3m", "lattice_lengths_A": [3.795, 3.795, 3.795], "face": "(100)", "cells_in_the_ending": 1, "outer_planes_before_relaxing": "Rh, Rh at 1.9 Å", "note": "The lattice lengths are the unstrained crystal's, and the bare levels the strained film's.", "bare_work_function_eV": 5.19}, "fit": "10 cells of Rh(100) on 3 of Ni₂In₃(10-10), with [011] along [0001], in 69.1 Å² and 130 atoms; the film is strained by −1.9% and −2.1% in the plane and +1.8% along its normal", "values": {"work_of_separation_J_per_m2": 3.77, "shortest_distance_across_A": 2.52, "contact_potential_eV": 0.89}, "standard_errors": {}, "definitions": {"work_of_separation_J_per_m2": "The energy to part the interface into two relaxed slabs, with the film still strained.", "shortest_distance_across_A": "The shortest distance between an atom of the substrate and one of the film.", "contact_potential_eV": "The film's work function less the substrate's, on the bare faces that join."}, "search": ["the learned potential PET-MAD, with D3's dispersion, relaxed 32 placings of 2 pairs of endings, and has a work of separation of 3.83 J/m² for this one", "Ni₂In₃ ends, before relaxing and in one cell of its face, in NiIn, NiIn at 1.3 Å, In at 2.5 Å"], "other_endings": ["in the same DFT with Ni₂In₃ ending in In, NiIn at 1.3 Å, NiIn at 2.5 Å, which ranks 0.61 J/m² behind: contact potential +1.02 eV and work of separation 3.16 J/m² (its joined cell's furthest atom, of In, moved 0.87 Å)"], "bonding": "shortest distance across 2.52 Å (Rh–Ni, the film's atom first); contacts within 1.17 times their covalent radii and 0.7 Å of both atoms' shortest: Rh–Ni 20.3 per nm² at 2.52–3.00 Å, Rh–In 24.6 per nm² at 2.60–3.28 Å", "structure": {"cell_A": [[0.0, 5.264, 0.0], [-13.131, 0.0, 0.0], [0.0, 0.0, 40.32]], "symbols": "In Ni In Ni In In Ni In Ni In In Ni In Ni In In Ni In Ni In In Ni In Ni In In Ni In Ni In In Ni In Ni In In Ni In Ni In In Ni In Ni In In Ni In Ni In In Ni In Ni In In Ni In Ni In Rh Rh Rh Rh Rh Rh Rh Rh Rh Rh Rh Rh Rh Rh Rh Rh Rh Rh Rh Rh Rh Rh Rh Rh Rh Rh Rh Rh Rh Rh Rh Rh Rh Rh Rh Rh Rh Rh Rh Rh Rh Rh Rh Rh Rh Rh Rh Rh Rh Rh Rh Rh Rh Rh Rh Rh Rh Rh Rh Rh Rh Rh Rh Rh Rh Rh Rh Rh Rh Rh", "substrate_atoms": 60, "positions_from_the_learned_potential_A": [[-6.56, 4.99, 6.59], [-4.37, 4.53, 7.87], [-4.38, 1.89, 7.75], [-6.56, 0.73, 9.13], [-6.57, 3.37, 9.19], [-4.38, 0.03, 10.39], [-6.56, 4.5, 11.67], [-6.57, 1.85, 11.68], [-8.75, 0.74, 12.91], [-8.75, 3.4, 12.91], [-6.57, 0.0, 14.18], [-4.38, 4.52, 15.44], [-4.38, 1.86, 15.44], [-6.56, 0.76, 16.62], [-6.57, 3.46, 16.56], [-8.82, 0.06, 17.93], [-6.56, 4.63, 19.05], [-6.57, 1.93, 18.91], [-8.25, 0.79, 20.42], [-8.51, 3.47, 20.23], [-2.18, 4.99, 6.59], [-13.13, 4.53, 7.87], [-0.0, 1.89, 7.75], [-2.19, 0.73, 9.13], [-2.19, 3.37, 9.19], [-13.13, 0.03, 10.39], [-2.19, 4.5, 11.67], [-2.19, 1.85, 11.68], [-4.38, 0.74, 12.91], [-4.38, 3.4, 12.91], [-2.19, 0.0, 14.18], [-0.0, 4.52, 15.44], [-0.0, 1.86, 15.44], [-2.17, 0.68, 16.66], [-2.17, 3.31, 16.91], [-4.31, 0.06, 17.93], [-2.19, 4.39, 19.36], [-2.4, 1.62, 19.84], [-4.88, 0.78, 20.42], [-4.61, 3.46, 20.22], [-10.94, 4.99, 6.59], [-8.75, 4.53, 7.87], [-8.76, 1.89, 7.75], [-10.94, 0.73, 9.13], [-10.94, 3.37, 9.19], [-8.75, 0.03, 10.39], [-10.94, 4.5, 11.67], [-10.94, 1.85, 11.68], [-13.13, 0.74, 12.91], [-13.13, 3.4, 12.91], [-10.94, 0.0, 14.18], [-8.75, 4.52, 15.44], [-8.75, 1.86, 15.44], [-10.96, 0.69, 16.67], [-10.96, 3.31, 16.9], [-13.13, 0.13, 17.99], [-10.94, 4.4, 19.36], [-10.73, 1.64, 19.82], [-13.12, 0.7, 20.46], [-0.0, 3.34, 20.23], [-11.81, 2.09, 33.73], [-13.13, 0.78, 31.87], [-1.31, 4.73, 29.95], [-13.13, 0.78, 28.02], [-1.3, 4.72, 26.11], [-13.13, 0.76, 24.17], [-1.35, 4.71, 22.23], [-9.18, 2.09, 33.73], [-10.5, 0.78, 31.87], [-11.81, 4.73, 29.95], [-10.5, 0.78, 28.02], [-11.82, 4.72, 26.11], [-10.52, 0.77, 24.24], [-11.77, 4.71, 22.23], [-6.56, 2.09, 33.73], [-7.87, 0.78, 31.87], [-9.19, 4.73, 29.95], [-7.88, 0.78, 28.02], [-9.18, 4.72, 26.09], [-7.84, 0.77, 24.15], [-9.23, 4.76, 22.38], [-3.93, 2.09, 33.73], [-5.25, 0.78, 31.87], [-6.56, 4.73, 29.95], [-5.25, 0.78, 28.02], [-6.56, 4.72, 26.07], [-5.28, 0.77, 24.15], [-6.56, 4.7, 22.01], [-1.31, 2.09, 33.73], [-2.62, 0.78, 31.87], [-3.94, 4.73, 29.95], [-2.62, 0.78, 28.02], [-3.95, 4.72, 26.09], [-2.6, 0.77, 24.24], [-3.89, 4.76, 22.38], [-11.81, 4.72, 33.73], [-13.13, 3.41, 31.87], [-1.31, 2.09, 29.95], [-13.13, 3.41, 28.02], [-1.3, 2.1, 26.1], [-13.13, 3.42, 24.16], [-1.31, 2.07, 22.32], [-9.18, 4.72, 33.73], [-10.5, 3.41, 31.87], [-11.81, 2.09, 29.95], [-10.5, 3.41, 28.02], [-11.82, 2.1, 26.11], [-10.52, 3.41, 24.19], [-11.81, 2.07, 22.31], [-6.56, 4.72, 33.73], [-7.87, 3.41, 31.87], [-9.19, 2.09, 29.95], [-7.88, 3.41, 28.02], [-9.18, 2.09, 26.09], [-7.85, 3.41, 24.11], [-9.23, 2.07, 22.36], [-3.93, 4.72, 33.73], [-5.25, 3.41, 31.87], [-6.56, 2.09, 29.95], [-5.25, 3.41, 28.02], [-6.56, 2.1, 26.07], [-5.27, 3.41, 24.11], [-6.56, 2.06, 22.11], [-1.31, 4.72, 33.73], [-2.62, 3.41, 31.87], [-3.94, 2.09, 29.95], [-2.62, 3.41, 28.02], [-3.95, 2.1, 26.09], [-2.6, 3.41, 24.19], [-3.89, 2.07, 22.35]], "relaxed_positions_A": [[-6.56, 4.99, 6.59], [-4.37, 4.53, 7.87], [-4.38, 1.89, 7.75], [-6.56, 0.73, 9.13], [-6.57, 3.37, 9.19], [-4.38, 0.03, 10.39], [-6.56, 4.5, 11.67], [-6.57, 1.85, 11.68], [-8.75, 0.74, 12.91], [-8.75, 3.4, 12.91], [-6.57, 0.0, 14.18], [-4.38, 4.52, 15.44], [-4.38, 1.86, 15.44], [-6.56, 0.74, 16.61], [-6.57, 3.44, 16.53], [-8.84, 0.04, 17.93], [-6.56, 4.62, 18.99], [-6.56, 1.91, 18.87], [-8.22, 0.78, 20.43], [-8.45, 3.46, 20.25], [-2.18, 4.99, 6.59], [-13.13, 4.53, 7.87], [-0.0, 1.89, 7.75], [-2.19, 0.73, 9.13], [-2.19, 3.37, 9.19], [-13.13, 0.03, 10.39], [-2.19, 4.5, 11.67], [-2.19, 1.85, 11.68], [-4.38, 0.74, 12.91], [-4.38, 3.4, 12.91], [-2.19, 0.0, 14.18], [0.0, 4.52, 15.44], [0.0, 1.86, 15.44], [-2.17, 0.69, 16.67], [-2.17, 3.32, 16.89], [-4.29, 0.04, 17.93], [-2.19, 4.42, 19.39], [-2.4, 1.67, 19.79], [-4.91, 0.78, 20.43], [-4.67, 3.46, 20.25], [-10.94, 4.99, 6.59], [-8.75, 4.53, 7.87], [-8.76, 1.89, 7.75], [-10.94, 0.73, 9.13], [-10.94, 3.37, 9.19], [-8.75, 0.03, 10.39], [-10.94, 4.5, 11.67], [-10.94, 1.85, 11.68], [-13.13, 0.74, 12.91], [-13.13, 3.4, 12.91], [-10.94, 0.0, 14.18], [-8.75, 4.52, 15.44], [-8.75, 1.86, 15.44], [-10.96, 0.69, 16.67], [-10.96, 3.32, 16.89], [-13.13, 0.11, 17.99], [-10.93, 4.42, 19.39], [-10.72, 1.67, 19.78], [-13.13, 0.7, 20.47], [0.0, 3.35, 20.26], [-11.81, 2.09, 33.73], [-13.13, 0.77, 31.87], [-1.31, 4.72, 29.95], [-13.13, 0.77, 28.02], [-1.3, 4.72, 26.11], [-13.13, 0.76, 24.18], [-1.34, 4.72, 22.25], [-9.18, 2.09, 33.73], [-10.5, 0.77, 31.87], [-11.81, 4.72, 29.95], [-10.5, 0.77, 28.02], [-11.82, 4.72, 26.11], [-10.52, 0.77, 24.22], [-11.78, 4.72, 22.25], [-6.56, 2.09, 33.73], [-7.87, 0.77, 31.87], [-9.19, 4.72, 29.95], [-7.88, 0.77, 28.02], [-9.18, 4.72, 26.09], [-7.86, 0.77, 24.16], [-9.24, 4.75, 22.36], [-3.93, 2.09, 33.73], [-5.25, 0.77, 31.87], [-6.56, 4.72, 29.95], [-5.25, 0.77, 28.02], [-6.56, 4.72, 26.08], [-5.27, 0.77, 24.16], [-6.56, 4.72, 22.1], [-1.3, 2.09, 33.73], [-2.62, 0.77, 31.87], [-3.94, 4.72, 29.95], [-2.62, 0.77, 28.02], [-3.95, 4.72, 26.09], [-2.61, 0.77, 24.22], [-3.88, 4.75, 22.36], [-11.81, 4.72, 33.73], [-13.13, 3.4, 31.87], [-1.31, 2.09, 29.95], [-13.13, 3.4, 28.02], [-1.3, 2.09, 26.11], [-13.13, 3.41, 24.16], [-1.32, 2.07, 22.3], [-9.18, 4.72, 33.73], [-10.5, 3.4, 31.87], [-11.81, 2.09, 29.95], [-10.5, 3.4, 28.02], [-11.82, 2.09, 26.11], [-10.52, 3.4, 24.2], [-11.8, 2.07, 22.3], [-6.56, 4.72, 33.73], [-7.87, 3.4, 31.87], [-9.19, 2.09, 29.95], [-7.88, 3.4, 28.02], [-9.18, 2.09, 26.09], [-7.86, 3.41, 24.12], [-9.24, 2.07, 22.34], [-3.93, 4.72, 33.73], [-5.25, 3.4, 31.87], [-6.56, 2.09, 29.95], [-5.25, 3.4, 28.02], [-6.56, 2.09, 26.08], [-5.26, 3.41, 24.12], [-6.56, 2.08, 22.15], [-1.3, 4.72, 33.73], [-2.62, 3.4, 31.87], [-3.94, 2.09, 29.95], [-2.62, 3.4, 28.02], [-3.95, 2.09, 26.09], [-2.61, 3.4, 24.2], [-3.88, 2.07, 22.34]], "largest_force_eV_per_A": 0.024}, "run_times": ["structure search with the learned potential PET-MAD and D3 (130 atoms): 183 s on 16 vCPUs (AMD EPYC).", "r²SCAN+rVV10 relaxation of a slab in our DFT code, 5 runs (60 to 130 atoms): 58 to 600 s each on 16 vCPUs (AMD EPYC, Intel Xeon).", "r²SCAN+rVV10 single point of a slab in our DFT code, 2 runs (130 atoms): 278 to 295 s each on 60 vCPUs (AMD EPYC).", "r²SCAN+rVV10 single point of a slab in our DFT code, 3 runs (60 to 70 atoms): 95 to 127 s each on 16 vCPUs (AMD EPYC)."]}